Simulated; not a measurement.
{"formula": "C9H11Cu2N15", "space_group": "P-1", "property": "surface energy and band edges", "of": {"face": "(0 1 -1)", "termination": "half a plane of H, with N (out of CN2) at 0.50 Å, C (out of C2HN) at 0.74 Å, C (out of CN) at 1.61 Å, H (out of H2N) at 1.74 Å, C at 1.99 Å, HN (out of H2N) at 2.16 Å, N (out of CN) at 2.36 Å, H2N at 2.56 Å, CHN (out of C2HN) at 3.13 Å, CN (out of CN2) at 3.29 Å, half a plane of H at 3.83 Å and CuCH4N6 at 4.26 Å beneath it as cut"}, "method": {"name": "r²SCAN+rVV10 on a slab, with HSE06 for the band edges that are marked so", "program": "dft"}, "notes": ["The cut isn't flat, but goes round some atoms.", "The cut breaks 1.7 Cu–N (1.95 Å) bonds per nm², for the two new faces together.", "The slab is bare and stoichiometric. A learned potential (PET-OMat) chose its cut and starting positions, from which r²SCAN+rVV10 relaxed it, with its middle held.", "The remaining notes are on the crystal's structure and ground state.", "r²SCAN makes azides too stable beside N₂. So an azide can seem stable though the real one would release energy by giving off N₂.", "Without a U, the gap in r²SCAN+rVV10 of a compound with moments on an open d shell can be several times too narrow.", "r²SCAN+rVV10 can choose the wrong magnetic order, or give one to a crystal that really has none."], "caution": "Some of these results are doubtful; see the notes after them.", "values": {"surface_energy_J_per_m2": null, "ionisation_energy_eV": null, "electron_affinity_eV": null}, "structure": {"cell": {"a": 7.548, "b": 8.491, "c": 12.72, "alpha": 84.84, "beta": 80.42, "gamma": 72.65}, "sites": [["Cu", "2i", 0.1604, 0.042, 0.4139], ["Cu", "2i", 0.3103, 0.5445, 0.0826], ["C", "2i", 0.0152, 0.1917, 0.9861], ["C", "2i", 0.1062, 0.3815, 0.8858], ["C", "2i", 0.1801, 0.387, 0.3939], ["C", "2i", 0.2069, 0.1426, 0.9711], ["C", "2i", 0.2119, 0.2887, 0.2384], ["C", "2i", 0.2246, 0.4996, 0.3179], ["C", "2i", 0.2771, 0.2248, 0.6506], ["C", "2i", 0.4451, 0.9644, 0.6462], ["C", "2i", 0.4617, 0.2161, 0.6192], ["N", "2i", 0.0461, 0.659, 0.0676], ["N", "2i", 0.1077, 0.8614, 0.5191], ["N", "2i", 0.1103, 0.9404, 0.2625], ["N", "2i", 0.1721, 0.2543, 0.3429], ["N", "2i", 0.2034, 0.7262, 0.5449], ["N", "2i", 0.2297, 0.8606, 0.2017], ["N", "2i", 0.2444, 0.4363, 0.2195], ["N", "2i", 0.2609, 0.2648, 0.9083], ["N", "2i", 0.2704, 0.0651, 0.6676], ["N", "2i", 0.2567, 0.7275, 0.7889], ["N", "2i", 0.2915, 0.5978, 0.5698], ["N", "2i", 0.3363, 0.6591, 0.8566], ["N", "2i", 0.349, 0.7794, 0.1402], ["N", "2i", 0.4168, 0.5872, 0.929], ["N", "2i", 0.4345, 0.9476, 0.3834], ["H", "2i", 0.0807, 0.8696, 0.9688], ["H", "2i", 0.107, 0.4911, 0.8361], ["H", "2i", 0.1506, 0.0315, 0.694], ["H", "2i", 0.1572, 0.3912, 0.4795], ["H", "2i", 0.1528, 0.3284, 0.6623], ["H", "2i", 0.2152, 0.2077, 0.1769], ["H", "2i", 0.2427, 0.6187, 0.3267], ["H", "2i", 0.3063, 0.0333, 0.9991], ["H", "2i", 0.3987, 0.2618, 0.8815], ["H", "2i", 0.4793, 0.8317, 0.6513], ["H", "2i", 0.4777, 0.6836, 0.4013]], "relaxed_in": "r²SCAN+rVV10", "starting_structure": "a measured one from the Crystallography Open Database", "slab": {"atoms": 222, "thickness_A": 20.0, "surface_cell": {"a": 7.55, "b": 15.5, "gamma": 79.2}}}, "ground_state": {"method": "r²SCAN+rVV10", "program": "dft", "energy_above_hull_meV_per_atom": 306, "magnetic_order": "antiferromagnetic"}, "notes_on_the_results": {"notes": ["The slab, or the cell that it's set against, may not have kept the crystal's state of spins and orbitals, since the slab has under a quarter of that cell's gap. So its figures are unreliable, and none is given as a value.", "The remaining notes are on the crystal's structure and ground state.", "Its volume ends 6% smaller than in the measured structure from which it began. The calculation leaves out thermal and zero-point expansion."], "on_the_method": {"known_error": "None applies, since it gives no value."}}, "run_times": {"this_property": ["The learned potential PET-OMat, first guess at the structure, which DFT may not use (74 atoms): 51 s on 4 vCPUs (AMD EPYC).", "The learned potential PET-OMat, screening and relaxations of candidate slabs, 8 runs: from 10 s (at most 96 atoms) to 15 min (at most 200 atoms, 7 faces) on 16 vCPUs, summing to 47 min.", "r²SCAN+rVV10 relaxation in a fixed cell, 6 runs (spin-polarised, cell with vacuum): from 99 s (74 atoms, 6 k-points, 14 steps) to 23 min (222 atoms, 6 k-points, 15 steps) on 16 vCPUs (Intel Xeon), summing to 84 min.", "r²SCAN+rVV10 relaxation in a fixed cell (222 atoms, 15 k-points, spin-polarised, cell with vacuum, 11 steps): 19 min on 32 vCPUs (Intel Xeon).", "r²SCAN+rVV10 single point, 14 runs (spin-polarised): from 26 s (74 atoms, 4 k-points, cell with vacuum) to 15 min (148 atoms, 32 k-points, cell with vacuum) on 16 vCPUs, summing to 65 min.", "r²SCAN+rVV10 single point, 2 runs (222 atoms, 32 k-points, spin-polarised, cell with vacuum): 14 to 31 min each on 32 vCPUs (Intel Xeon).", "r²SCAN+rVV10 single point with band energies, 3 runs (spin-polarised): from 1.7 min (74 atoms, 12 k-points, bands at 1 k-point) to 8.5 min (222 atoms, 8 k-points, bands at 17 k-points, cell with vacuum) on 16 vCPUs (Intel Xeon), summing to 16 min.", "r²SCAN+rVV10 single point with band energies (222 atoms, 32 k-points, bands at 17 k-points, spin-polarised, cell with vacuum): 18 min on 32 vCPUs (Intel Xeon).", "HSE06 single point with band energies (74 atoms, 12 k-points, bands at 1 k-point, spin-polarised): 94 s on 32 vCPUs (Intel Xeon).", "HSE06 single point, 2 runs (spin-polarised, cell with vacuum): 1.7 min (74 atoms, 4 k-points) and 36 min (148 atoms, 6 k-points) on 16 vCPUs (Intel Xeon).", "HSE06 single point (148 atoms, 6 k-points, spin-polarised, cell with vacuum): 18 min on 32 vCPUs (Intel Xeon).", "Together these used 121 vCPU-hours.", "These runs were for 4 cuts of its faces together."]}}